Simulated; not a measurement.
{"formula": "Li3TbBi2", "space_group": "P-3m1", "property": "band gap", "method": {"name": "HSE06, without phonons or spin–orbit coupling", "program": "our DFT code", "known_error": "In our tests HSE06 closed several narrow gaps, of up to 0.3 eV, and an optical one of 0.75 eV. A zero can also be false where the real crystal has a lower symmetry."}, "notes": ["The remaining notes are on the crystal's structure and ground state.", "Tb is calculated as trivalent, with its 4f electrons held in the core, so their moment and levels are left out. Its PAW file is pslibrary's, regenerated with an added f projector that was set by agreement with VASP.", "The ground state's values with spin–orbit coupling are our DFT code's without it, plus the changes that VASP finds in r²SCAN, since our DFT code can't add it with our PAW files that hold 4f electrons in the core."], "caution": "Some of these results are doubtful; see the notes after them.", "structure": {"cell": {"a": 4.634, "c": 7.329}, "sites": [["Li", "1a", 0, 0, 0], ["Li", "2d", "1/3", "2/3", 0.1479], ["Tb", "1b", 0, 0, 0.5], ["Bi", "2d", "1/3", "2/3", 0.7472]], "relaxed_in": "r²SCAN", "starting_structure": "a measured one from the Crystallography Open Database"}, "values": {"band_gap_eV": 0.0}, "ground_state": {"method": "r²SCAN", "program": "our DFT code", "energy_above_hull_meV_per_atom": 0, "band_gap_eV": 0.0, "band_gap_with_spin_orbit_eV": 0.0, "magnetic_order_without_4f_moments": "none"}, "notes_on_the_results": {"notes": ["The bands touch, cross or nearly do, so any gap is under 0.05 eV.", "The band edges aren't followed once the gap has closed, so how far the bands overlap or have crossed is unknown.", "With spin–orbit coupling a gap may open where bands touch or cross.", "The remaining notes are on the crystal's structure and ground state.", "The ground state's bands, in r²SCAN, touch or overlap only slightly, and that functional can close a real gap."]}, "run_times": {"this_property": ["Our DFT code, HSE06 single point (6 atoms, 144 k-points): 24 s on 16 vCPUs (AMD EPYC)."]}}